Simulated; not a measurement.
{"formula": "Li2Ba2Pb7(P4O13)2(P2O7)2", "space_group": "P-1", "property": "orbital make-up of the electronic states", "method": {"name": "r²SCAN, with Löwdin's projections of the states", "program": "our DFT code", "known_error": "In our tests on 61 crystals, our DFT code and VASP agreed within 0.05 eV on a centre and 1 point on a share nine times in ten, but another choice of orbitals often changes a share by 10 to 60% of itself, and typically moves a centre by 0.1 eV, or by 0.3 for an early metal's d and 0.7 for a metal's p."}, "notes": ["Our DFT code projects the states on free atoms' orbitals, made orthogonal by Löwdin's method, and our own script averages over energy, so counts and shares are approximate.", "A shell's centre is the mean energy of the middle 80% of its filled states, over all its element's atoms, and its marks are the means around their 10% and 90% points. Its count includes its share of the bonds, so a formally empty shell has one too.", "What a shell has below the lowest energy that is counted, as in the 2s bands of N, O and F, is left out, so its count can be short.", "Energies are from the valence-band top, and states are counted down to −12 eV, or −17 for Ba 5p and Pb 6s. A shell may have gaps between its marks, so its centre is a mean and needn't be a level. Weight in a distant band can pull a mark far out, and the centre too.", "The shares of the highest filled and the lowest empty state are means over any states that are degenerate with them. Those within 0.3 eV can differ, since a flatter band nearby can outweigh that state.", "The rest of the states lies in shells that aren't named, such as most elements' outer s, or in no orbital, as between the atoms. Most metals' empty p shells aren't projected on, so their neighbours' counts and shares take in part of that weight.", "The empty d shell of Ba is projected on for the shares, and not for the counts.", "The d shell of Ba is wide enough to take in part of the neighbours' states, so its weight in the filled states can be too high.", "These states are calculated without spin–orbit coupling, which would split Ba 5p and Pb 6p.", "The remaining notes are on the crystal's structure and ground state.", "The gap in r²SCAN is typically 20 to 30% too narrow, by our tests.", "With spin–orbit coupling a gap in r²SCAN is usually too narrow, so it needn't be nearer the real one than the gap without."], "caution": "The crystal's structure or ground state is in some doubt; see the notes after the results.", "structure": {"cell": {"a": 7.452, "b": 7.808, "c": 15.532, "alpha": 80.38, "beta": 85.29, "gamma": 79.17}, "sites": [["Li", "2i", 0.0001, 0.4911, 0.3102], ["Ba", "2i", 0.1673, 0.0011, 0.2489], ["Pb", "1a", 0, 0, 0], ["Pb", "2i", 0.2364, 0.6394, 0.4963], ["Pb", "2i", 0.3906, 0.3079, 0.003], ["Pb", "2i", 0.4073, 0.6817, 0.7538], ["P", "2i", 0.0292, 0.5996, 0.8777], ["P", "2i", 0.1851, 0.0464, 0.5864], ["P", "2i", 0.2124, 0.6351, 0.1479], ["P", "2i", 0.2811, 0.2689, 0.4239], ["P", "2i", 0.3286, 0.0378, 0.8412], ["P", "2i", 0.3869, 0.2642, 0.6728], ["O", "2i", 0.0044, 0.1593, 0.603], ["O", "2i", 0.0342, 0.6524, 0.7792], ["O", "2i", 0.0492, 0.5829, 0.0987], ["O", "2i", 0.0964, 0.3914, 0.4261], ["O", "2i", 0.1042, 0.2615, 0.0775], ["O", "2i", 0.1503, 0.6407, 0.2419], ["O", "2i", 0.1628, 0.9741, 0.8176], ["O", "2i", 0.1969, 0.8518, 0.6131], ["O", "2i", 0.2196, 0.558, 0.9133], ["O", "2i", 0.2371, 0.8161, 0.0988], ["O", "2i", 0.2564, 0.082, 0.4872], ["O", "2i", 0.2551, 0.4302, 0.6452], ["O", "2i", 0.306, 0.0886, 0.9323], ["O", "2i", 0.3353, 0.2114, 0.3355], ["O", "2i", 0.3379, 0.0974, 0.6394], ["O", "2i", 0.3529, 0.2195, 0.7772], ["O", "2i", 0.3811, 0.4945, 0.1327], ["O", "2i", 0.4138, 0.7402, 0.3469], ["O", "2i", 0.4255, 0.3427, 0.4623], ["O", "2i", 0.4972, 0.0965, 0.172]], "relaxed_in": "r²SCAN", "starting_structure": "a measured one from the Crystallography Open Database"}, "values": {"filled_shells": {"Ba 5p": {"electrons_per_atom": 6.0, "centre_eV": -10.09, "lower_mark_eV": -10.3, "upper_mark_eV": -8.5}, "Pb 6s": {"electrons_per_atom": 1.9, "centre_eV": -4.83, "lower_mark_eV": -7.5, "upper_mark_eV": -0.4}, "Pb 6p": {"electrons_per_atom": 0.8, "centre_eV": -3.54, "lower_mark_eV": -6.3, "upper_mark_eV": -1.2}, "P 3p": {"electrons_per_atom": 1.1, "centre_eV": -5.46, "lower_mark_eV": -9.7, "upper_mark_eV": -2.5}, "O 2p": {"electrons_per_atom": 5.0, "centre_eV": -2.92, "lower_mark_eV": -6.8, "upper_mark_eV": -0.7}}, "shares_within_0.3_eV_of_the_valence_band_top_percent": {"O 2p": 81, "Pb 6s": 14, "Pb 6p": 1, "P 3p": 1, "the rest": 2}, "shares_within_0.3_eV_of_the_conduction_band_bottom_percent": {"Pb 6p": 77, "O 2p": 8, "Ba 5d": 1, "P 3p": 1, "Pb 6s": 1, "the rest": 13}, "shares_of_the_highest_filled_state_percent": {"O 2p": 82, "Pb 6s": 14, "Pb 6p": 2, "the rest": 2}, "shares_of_the_lowest_empty_state_percent": {"Pb 6p": 78, "O 2p": 8, "Ba 5d": 1, "Pb 6s": 1, "the rest": 12}}, "ground_state": {"method": "r²SCAN", "program": "our DFT code", "energy_above_hull_meV_per_atom": 0, "magnetic_order": "none"}, "notes_on_the_results": {"notes": ["The highest energy at which Ba 5p holds most of the states is −9.98 eV, and the next band begins 0.05 eV above that.", "The remaining notes are on the crystal's structure and ground state.", "The ground state's band edges weren't searched for again with spin–orbit coupling, so its gap with that may be too wide."]}, "run_times": {"this_property": ["Our DFT code, r²SCAN single point with density of states, 2 runs (63 atoms, 48 k-points, 256-point k-mesh for the density of states): 8.3 to 8.6 min each on 16 vCPUs (AMD EPYC).", "Of these, the runs added for the analysis of the shells (methods run: r²SCAN) used 2.2 vCPU-hours.", "Of these, the runs added for the analysis of the band edges (methods run: r²SCAN) used 2.3 vCPU-hours.", "A calculation may also rest on runs that weren't added for it."]}}